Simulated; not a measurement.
{"formula": "V4W5Cr", "space_group": "P4/mmm", "property": "electric field gradients and quadrupole couplings", "method": {"name": "r²SCAN", "program": "dft", "known_error": "In our tests on 74 crystals, 83 quadrupole couplings of various elements lay typically 10% from the measured ones, and within 25% four times in five, though small ones can be far off."}, "notes": ["Spin–orbit coupling is left out, which can move the gradients at and beside W. In our tests it moved some heavy elements' by next to nothing, and Bi's in Bi₂Se₃ by over half.", "The remaining notes are on the crystal's structure and ground state.", "r²SCAN puts the magnetic metals Cr, Fe and Co too low in energy beside many of their compounds, so one that has been made can seem unstable, most of all where that element is among its competing phases."], "caution": "Some of these results are doubtful; see the notes after them.", "structure": {"cell": {"a": 3.052, "c": 15.302}, "sites": [["V", "2g", 0, 0, 0.1006], ["V", "2g", 0, 0, 0.3013], ["W", "1c", 0.5, 0.5, 0], ["W", "2h", 0.5, 0.5, 0.2018], ["W", "2h", 0.5, 0.5, 0.403], ["Cr", "1b", 0, 0, 0.5]], "relaxed_in": "r²SCAN", "starting_structure": "a calculated one from the Alexandria database"}, "values": {"sites": null}, "ground_state": {"method": "r²SCAN", "program": "dft", "energy_above_hull_meV_per_atom": 35, "magnetic_order": "none"}, "notes_on_the_results": {"notes": ["The gradients are for atoms at rest. Vzz is the tensor's principal value of largest size, in 10²¹ V/m², and η its asymmetry. C_Q is the size of eQVzz/h, for ⁵¹V, which has spin 7/2 and Q = −52 mb (Stone, IAEA, INDC(NDS)-0833, 2021). A site's number counts its element's sites in the structure's order. None is given as a value, since a gradient at V didn't settle.", "The gradient at V1 didn't settle, since its Vzz of about +0.07 changes by 0.06 on a coarser mesh of k-points.", "At V2, Vzz = +0.55 along c and η = 0, so ⁵¹V has C_Q = 0.688 MHz and its highest NQR line at 0.147 MHz. A coarser mesh of k-points changes it by 6%.", "By Löwdin's projections, V2's d orbitals hold 3.98 electrons, and dxy + dx²−y² − (dxz + dyz)/2 − dz² is +0.01, with z along the axis of Vzz. These counts move charge from anions to cations, so they compare only between sites with like neighbours, and to about 0.03 electron. A positive imbalance makes Vzz more positive, but uneven p orbitals, which aren't counted, often outweigh it.", "Vzz at other sites: W1 +0.51, W2 +1.24, W3 −0.88, Cr −1.14. Vzz at W1 and W3 is unsure, since it changes much with the k-points.", "At another element's site that isn't called unsure, a coarser mesh of k-points may change the gradient by up to a quarter, or by 0.04 × 10²¹ V/m² where it is small."]}, "run_times": {"this_property": ["r²SCAN single point with electric field gradients (10 atoms, 2,888 k-points): 17 s on 16 vCPUs (AMD EPYC).", "r²SCAN single point with electric field gradients (10 atoms, 1,350 k-points): 42 s on 4 vCPUs (AMD EPYC).", "r²SCAN single point (10 atoms, 676 k-points): 32 s on 4 vCPUs (Intel Xeon).", "Together these used 9.5 vCPU-minutes."]}}